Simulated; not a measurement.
{"subject": "A step of wet etching: the Si–O bond of Si(CH₃)₂–O in the ring Si(CH₃)₂O(SiH₂O), attacked in water by HF₂⁻, with 3 further water molecules", "context": "The cluster is a free molecule that stands for one site of a low-k organosilicate, with no lattice to hold it. The etchant is met in buffered and dilute HF. Clusters and etchants are crossed systematically, so this needn't be a workable etch, and one step's rate isn't a film's etch rate.", "cluster_smiles": "C[Si:1]1(C)O[SiH2][O:2]1", "etchant_smiles": "[F-:3].F", "numbered_atoms": "1 is the centre, 2 leaves it, and 3 or an atom like it attacks. Protons on N, O, S and halogens are free to move, so the names are of the starting forms.", "total_charge": -1, "method": {"search": "A learned potential (OrbMol-v2), with a correction for the solvent that we fitted to DFT, searched at random for the complexes, intermediates and saddles, with protons passing directly or by way of the other molecules. It kept only paths on which the named etchant breaks the named bond, though a water may bind the centre too, and which leave the cluster's other bonds whole. So an attack by another of the molecules, on another bond or on a capping group may be faster. Most of that search ran on a quicker network that we taught to copy the potential, which then refined the lowest. All structures are closed shells, so no path by way of radicals, or of the solid's own electrons and holes, was searched.", "structures_and_vibrations": "B3LYP-D4 in PySCF, in a C-PCM continuum of water with SMD's radii (but at least 2 Å for metals), then converged the lowest candidates, followed each saddle downhill to both its ends by relaxations in short steps, and gave the vibrations, by differences of its forces. Its basis is def2-SVP on H to F, and def2-TZVP on heavier atoms without the main groups' f functions, with diffuse functions on N, chalcogens and halogens. Every structure, vibration and energy here is from DFT or beyond. ", "energies": "Final energies are single points by PySCF, in the def2-TZVPD basis with density fitting, in SMD's continuum of water at 25 °C, with SMD18's radii for Br and I and at least 2 Å for each metal. Elements past Kr have def2's scalar-relativistic core potentials, and there is no other relativity, no spin–orbit coupling and no counterpoise correction. The second continuum is C-PCM, with 1.2 times the van der Waals radii (1.32 Å for H, and at least 2.4 Å for metals) and no surface tensions. The values in a vacuum are on the same structures. There most ions with two or more negative charges don't bind their last electrons, which only the basis holds in. CCSD(T) is a composite estimate of its basis limit in a vacuum, with ωB97M-V's solvation energy added: Hartree–Fock in quadruple zeta, MP2's correlation extrapolated from triple and quadruple zeta (both by PySCF), and Psi4's DLPNO-CCSD(T) less its local MP2 in triple zeta, with its normal cut-offs, but for a tight one on pairs and looser ones on triples. The bases are jun-cc-pV(n+d)Z for H, B to F and Al to Cl, cc-pwCVnZ for the d block, and aug-cc-pwCVnZ less its highest diffuse shell for the heavier p block, with core potentials from Cu on. The d block's outer cores and the heavier p block's d shells are correlated, and other cores are frozen. On 14 small reactions of ours, the local approximation was 0.014 eV (0.6% of their mean size) from canonical CCSD(T) on average, and at most 0.04 eV (3%), and bound every complex a little too weakly.", "charges_and_bond_orders": "Charges, Wiberg's bond orders (both in intrinsic atomic orbitals) and frontier levels are ωB97M-V's in SMD. Atoms are numbered by their lines in that point's own structure, and angles are in degrees.", "free_energies": "A free energy adds to each method's energy the zero-point and thermal terms of a rigid rotor and harmonic oscillator, with Grimme's free-rotor entropy for soft modes, at 1 mol/L. Each state is the lowest arrangement that was found for it, with no symmetry number or entropy of conformers, so values are for one bond. Changes of conformer and of hydrogen bonds, the moves of protons away from an intermediate's centre or within the reactants' and products' complexes, and a metal's uptake of water are all taken to be fast.", "barriers_and_rates": "The barrier is the largest rise in free energy along the path, from the separate reactants, their complex, or any intermediate that is reached before that rise's top. B3LYP-D4, with estimated thermal terms, judges which minima off the path are so reached. But where such a minimum seemed deep enough to raise the barrier, and its way in lay within about 30 kJ/mol of that top, ωB97M-V at 25 °C settles it for all methods. Every method's barrier is along the path that is lowest by ωB97M-V, which needn't be its own lowest. Rates are Eyring's, with no tunnelling or recrossing. The continuum is that of pure water at 25 °C at every temperature, which is a rough stand-in for a hot or concentrated bath, and its own entropy is counted in the energy. Bringing molecules together costs a gas's entropy here, so a barrier from the separate reactants probably grows too fast with temperature, by roughly 15 kJ/mol in 100 K, and these rates give no reliable activation energy."}, "known_errors": "These calculations missed their check against measurements, in every method. On 31 measured rates of molecules in water, ωB97M-V's barriers are 13 kJ/mol (17%) off on average, which is over a hundredfold in rate. It orders 49 of 53 clearly different pairs of molecules' rates rightly, but its differences are about as far off as the measured ones are large. Against 19 etch rates of Si, Ge and their compounds, each taken as one site's barrier, it's 27 kJ/mol (30%) off, and orders only 16 of 21 clear pairs rightly, so it doesn't predict selectivities. Its 22 activation energies are 30 kJ/mol (51%) too low on average. No molecule tested an oxidation, fluoride's attack on Si, or any bond of Si or Ge but Si–O, and nothing tested HfO₂, ZrO₂, a low-k film or any III–V compound but AlN. For Si–O bonds, ωB97M-V's barriers are 13 kJ/mol (19%) too high on average for four methylsiloxanes with H₃O⁺ and OH⁻, but 30 (30%) too low against six etch rates of silica. In our own tests, three new searches in place of the one, with an earlier and less thorough way of following them up, moved 102 barriers by 4 kJ/mol (6%) on average, 13 of them by over 10, and by at most 26. Converging and vibrating the structures again in a triple-zeta basis on every atom moved 21 smaller cases' barriers by 1.2 kJ/mol (1.4%) on average, and by at most 4. The forces leave out the grid's response. Adding it, on a finer grid, moved 34 structures' free energies by 0.3 kJ/mol on average (0.4% of a typical barrier), and by at most 3.", "separate_reactants": {"about": "The zero of every level is the cluster alone at 1 mol/L, and the etchant together with its waters at 1 mol/L, each in the continuum. The etchant's waters are arranged as in a further search, for forms with fewer hydrogen bonds, whose softer vibrations lower the free energy. ", "cluster": {"centre": "Si2", "centre's_charge": 1.71, "centre's_neighbours": [{"atoms": "Si2–O6", "group": "O(Si), which leaves", "length_ang": 1.71, "bond_order": 0.67, "charge": -1.05, "hydrogen_bonds_accepted": 0}, {"atoms": "Si2–C1", "group": "CH₃", "length_ang": 1.841, "bond_order": 0.84, "charge": -0.92, "angle_from_the_leaving_atom": 113}, {"atoms": "Si2–C3", "group": "CH₃", "length_ang": 1.841, "bond_order": 0.84, "charge": -0.92, "angle_from_the_leaving_atom": 113}, {"atoms": "Si2–O4", "group": "O(Si)", "length_ang": 1.71, "bond_order": 0.67, "charge": -1.05, "hydrogen_bonds_accepted": 0, "angle_from_the_leaving_atom": 87}], "highest_filled_eV": -10.425, "lowest_empty_eV": 1.013}, "etchant_with_its_waters": {"molecules": "HF₂⁻ + 3 H₂O", "highest_filled_eV": -11.33, "imaginary_modes_counted_as_real_per_cm": ["52i"]}}, "mechanism": "associative: the centre takes a new group, and the bond breaks afterwards", "lowest_path_found": [{"point": "the reactants' complex", "molecules": "Si₂C₂H₈O₂ + HF₂⁻ + 3 H₂O", "free_energy_at_25_C_kJ_per_mol": {"ωB97M-V": 40.6, "PBE0-D3(BJ)": 36.0, "r²SCAN-D4": 33.7, "LC-ωPBE-D3(BJ)": 42.4, "ωB97M-V in C-PCM": 38.4}, "energy_without_thermal_terms_by_ωB97M-V_kJ_per_mol": -28.9, "centre": "Si2", "centre's_charge": 1.71, "centre's_neighbours": [{"atoms": "Si2–O6", "group": "O(Si), which leaves", "length_ang": 1.723, "bond_order": 0.64, "charge": -1.0, "hydrogen_bonds_accepted": 2}, {"atoms": "Si2–C1", "group": "CH₃", "length_ang": 1.838, "bond_order": 0.85, "charge": -0.92, "angle_from_the_leaving_atom": 112}, {"atoms": "Si2–C3", "group": "CH₃", "length_ang": 1.838, "bond_order": 0.85, "charge": -0.92, "angle_from_the_leaving_atom": 112}, {"atoms": "Si2–O4", "group": "O(Si)", "length_ang": 1.705, "bond_order": 0.68, "charge": -1.04, "hydrogen_bonds_accepted": 0, "angle_from_the_leaving_atom": 87}]}, {"point": "saddle 1", "what": "Between the two ends of its descents, Si2–F7 forms and H20 moves from F7 to F8.", "unstable_mode_per_cm": "75i", "that_mode_mostly_changes": ["Si2–F7"], "free_energy_at_25_C_kJ_per_mol": {"ωB97M-V": 42.2, "PBE0-D3(BJ)": 45.0, "r²SCAN-D4": 36.4, "LC-ωPBE-D3(BJ)": 49.9, "ωB97M-V in C-PCM": 40.3}, "energy_without_thermal_terms_by_ωB97M-V_kJ_per_mol": -27.3, "centre": "Si2", "centre's_charge": 1.68, "centre's_neighbours": [{"atoms": "Si2–O6", "group": "O(Si), which leaves", "length_ang": 1.72, "bond_order": 0.66, "charge": -1.0, "hydrogen_bonds_accepted": 1}, {"atoms": "Si2–C1", "group": "CH₃", "length_ang": 1.847, "bond_order": 0.84, "charge": -0.91, "angle_from_the_leaving_atom": 117}, {"atoms": "Si2–C3", "group": "CH₃", "length_ang": 1.847, "bond_order": 0.84, "charge": -0.91, "angle_from_the_leaving_atom": 117}, {"atoms": "Si2–O4", "group": "O(Si)", "length_ang": 1.749, "bond_order": 0.61, "charge": -1.06, "hydrogen_bonds_accepted": 0, "angle_from_the_leaving_atom": 85}, {"atoms": "Si2–F7", "group": "F", "length_ang": 2.552, "bond_order": 0.1, "charge": -0.61, "hydrogen_bonds_accepted": 2, "angle_from_the_leaving_atom": 79}], "other_changing_bonds": [{"atoms": "F7–H20", "length_ang": 1.2, "bond_order": 0.36}, {"atoms": "F8–H20", "length_ang": 1.092, "bond_order": 0.46}]}, {"point": "intermediate 1", "what": "an adduct", "molecules": "Si₂C₂H₈O₂F⁻ + HF + 3 H₂O", "free_energy_at_25_C_kJ_per_mol": {"ωB97M-V": 17.0, "PBE0-D3(BJ)": 19.2, "r²SCAN-D4": 8.8, "LC-ωPBE-D3(BJ)": 25.2, "ωB97M-V in C-PCM": 16.6}, "energy_without_thermal_terms_by_ωB97M-V_kJ_per_mol": -55.9, "centre": "Si2", "centre's_charge": 1.68, "centre's_neighbours": [{"atoms": "Si2–O6", "group": "O(Si), which leaves", "length_ang": 1.746, "bond_order": 0.63, "charge": -1.0, "hydrogen_bonds_accepted": 1}, {"atoms": "Si2–C1", "group": "CH₃", "length_ang": 1.868, "bond_order": 0.81, "charge": -0.91, "angle_from_the_leaving_atom": 120}, {"atoms": "Si2–C3", "group": "CH₃", "length_ang": 1.868, "bond_order": 0.81, "charge": -0.91, "angle_from_the_leaving_atom": 119}, {"atoms": "Si2–O4", "group": "O(Si)", "length_ang": 1.935, "bond_order": 0.42, "charge": -1.1, "hydrogen_bonds_accepted": 0, "angle_from_the_leaving_atom": 80}, {"atoms": "Si2–F8", "group": "F", "length_ang": 1.794, "bond_order": 0.42, "charge": -0.6, "hydrogen_bonds_accepted": 2, "angle_from_the_leaving_atom": 87}]}, {"point": "held point 1", "what": "No clearly lower saddle was found for this part, in which Si2–O6 breaks. So B3LYP-D4 held that bond at a series of lengths, and relaxed each structure from its neighbour, starting from an arrangement that the learned potential had searched for. This is that scan's highest point.", "scan's_lengths_ang": [1.78, 1.85, 1.99, 2.15, 2.32, 2.48], "scan's_B3LYP-D4_energies_above_a_minimum_with_the_bond_whole_kJ_per_mol": [20.9, 15.6, 11.7, 11.1, 9.1, 4.9], "free_energy_at_25_C_kJ_per_mol": {"ωB97M-V": 21.0, "PBE0-D3(BJ)": 26.6, "r²SCAN-D4": 20.5, "LC-ωPBE-D3(BJ)": 27.8, "ωB97M-V in C-PCM": 20.7}, "energy_without_thermal_terms_by_ωB97M-V_kJ_per_mol": -37.5, "centre": "Si2", "centre's_charge": 1.68, "centre's_neighbours": [{"atoms": "Si2–O6", "group": "O(Si), which leaves", "length_ang": 1.785, "bond_order": 0.48, "charge": -1.02, "hydrogen_bonds_accepted": 2}, {"atoms": "Si2–C1", "group": "CH₃", "length_ang": 1.869, "bond_order": 0.81, "charge": -0.91, "angle_from_the_leaving_atom": 96}, {"atoms": "Si2–C3", "group": "CH₃", "length_ang": 1.869, "bond_order": 0.81, "charge": -0.9, "angle_from_the_leaving_atom": 96}, {"atoms": "Si2–O4", "group": "O(Si)", "length_ang": 1.761, "bond_order": 0.62, "charge": -1.0, "hydrogen_bonds_accepted": 1, "angle_from_the_leaving_atom": 82}, {"atoms": "Si2–F8", "group": "F", "length_ang": 1.867, "bond_order": 0.37, "charge": -0.59, "hydrogen_bonds_accepted": 1, "angle_from_the_leaving_atom": 166}], "other_imaginary_modes_counted_as_real_per_cm": ["11i", "8i"]}, {"point": "the products' complex", "molecules": "Si₂C₂H₉O₂F + F⁻ + 3 H₂O", "free_energy_at_25_C_kJ_per_mol": {"ωB97M-V": -70.1, "PBE0-D3(BJ)": -67.8, "r²SCAN-D4": -79.2, "LC-ωPBE-D3(BJ)": -62.7, "ωB97M-V in C-PCM": -70.8}, "energy_without_thermal_terms_by_ωB97M-V_kJ_per_mol": -143.7, "centre": "Si2", "centre's_charge": 1.78, "centre's_neighbours": [{"atoms": "Si2–O6", "group": "OH(Si), which leaves", "length_ang": 3.87, "bond_order": 0, "charge": -0.93, "hydrogen_bonds_accepted": 1}, {"atoms": "Si2–C1", "group": "CH₃", "length_ang": 1.843, "bond_order": 0.83, "charge": -0.94}, {"atoms": "Si2–C3", "group": "CH₃", "length_ang": 1.843, "bond_order": 0.83, "charge": -0.93}, {"atoms": "Si2–O4", "group": "O(Si)", "length_ang": 1.632, "bond_order": 0.76, "charge": -1.01, "hydrogen_bonds_accepted": 0}, {"atoms": "Si2–F7", "group": "F", "length_ang": 1.65, "bond_order": 0.59, "charge": -0.57, "hydrogen_bonds_accepted": 2}]}], "barrier": {"at_25_C_kJ_per_mol": {"ωB97M-V": 42.2, "PBE0-D3(BJ)": 45.0, "r²SCAN-D4": 36.4, "LC-ωPBE-D3(BJ)": 49.9, "ωB97M-V in C-PCM": 40.3}, "range_over_the_methods_kJ_per_mol": 13.5, "that_range_as_percent_of_ωB97M-V's_barrier": 32, "by_ωB97M-V_it_runs": "from the separate reactants to saddle 1", "its_parts_by_ωB97M-V_kJ_per_mol": {"energy_in_a_vacuum": -62.7, "the_continuum": 35.4, "zero_point_energy": 9.2, "thermal_enthalpy": -4.6, "minus_T_times_entropy": 64.9}, "the_same_rise_by_the_structures'_B3LYP-D4_kJ_per_mol": 42.6}, "rates": [{"celsius": 25, "barrier_by_ωB97M-V_kJ_per_mol": 42.2, "log10_of_the_rate_per_second_with_1_mol_per_L_of_etchant": {"ωB97M-V": 5.4, "PBE0-D3(BJ)": 4.9, "r²SCAN-D4": 6.4, "LC-ωPBE-D3(BJ)": 4.1, "ωB97M-V in C-PCM": 5.7}, "log10_of_the_dilute_rate_constant_from_the_separate_reactants_by_ωB97M-V_L_per_mol_s": 5.4}, {"celsius": 80, "barrier_by_ωB97M-V_kJ_per_mol": 54.0, "log10_of_the_rate_per_second_with_1_mol_per_L_of_etchant": {"ωB97M-V": 4.9, "PBE0-D3(BJ)": 4.5, "r²SCAN-D4": 5.7, "LC-ωPBE-D3(BJ)": 3.7, "ωB97M-V in C-PCM": 5.2}}], "net_reaction": {"about": "That bond's reaction with the neutral reagent, between separate molecules in the continuum with no explicit water, each at 1 mol/L but for water, which is pure. Against eight measured equilibria, ωB97M-V's net reactions are 28 kJ/mol (109%) too favourable for the four in which HF replaces a borate's OH, and 6 (47%) off on average for the rest. Against the NBS tables (Wagman et al., J. Phys. Chem. Ref. Data 11, Suppl. 2, 1982), ωB97M-V in SMD hydrates a lone HF 14 kJ/mol (43%) too weakly, and a water 4 kJ/mol (16%) too strongly, which by itself makes the side with HF too high.", "smiles": "C[Si]1(C)O[SiH2]O1 + F >> C[Si](C)(F)O[SiH2]O", "free_energy_at_25_C_kJ_per_mol": {"ωB97M-V": -118.5, "PBE0-D3(BJ)": -115.9, "r²SCAN-D4": -124.0, "LC-ωPBE-D3(BJ)": -116.0, "CCSD(T)": -119.0, "ωB97M-V in C-PCM": -120.4}, "energy_without_thermal_terms_by_ωB97M-V_kJ_per_mol": -152.6}, "other_saddles_or_held_points": {"about": "These are the structures' own B3LYP-D4 energies, with no thermal terms, above the reactants' complex. None is on the paths above.", "list": [{"between": ["the products' complex", "an adduct"], "is_a_saddle": true, "energy_kJ_per_mol": 10.0, "changing_bonds_ang": ["Si–O 2.01"]}, {"between": ["the products' complex", "an adduct"], "is_a_saddle": true, "energy_kJ_per_mol": 16.7, "changing_bonds_ang": ["Si–O 2.26", "O–H 1.23", "F–H 1.12"]}, {"between": ["the reactants' complex", "the products' complex"], "is_a_saddle": true, "energy_kJ_per_mol": 34.7, "changing_bonds_ang": ["Si–F 3.05", "O–H 1.50", "F–H 0.98"]}, {"between": ["intermediate 1", "an adduct"], "is_a_saddle": true, "energy_kJ_per_mol": 37.9, "changing_bonds_ang": ["O–H 2.15"]}, {"between": ["intermediate 1", "an adduct"], "is_a_saddle": true, "energy_kJ_per_mol": 46.2, "changing_bonds_ang": ["O–H 1.97", "F–H 0.96"]}]}, "starts_in_the_search": 27493, "series": ["Si(CH₃)₂ in a ring of O and SiH₂, in which what changes is the ring's size", "Si(CH₃)₂–O in the ring Si(CH₃)₂O(SiH₂O) with each etchant"], "structures_ang": {"the separate cluster": ["C 1.125 1.168 1.048", "Si 0.122 0.085 -0.052", "C 0.651 0.072 -1.816", "O -1.561 0.318 0.138", "Si -1.759 -1.229 0.760", "O -0.108 -1.485 0.586", "H 0.759 1.131 2.085", "H 1.082 2.212 0.694", "H 2.181 0.851 1.033", "H 0.601 1.091 -2.234", "H 1.694 -0.275 -1.897", "H 0.010 -0.589 -2.418", "H -2.584 -2.106 -0.092", "H -2.213 -1.246 2.164"], "the reactants' complex": ["C 0.280 2.056 1.608", "Si 0.584 1.642 -0.157", "C -0.740 2.140 -1.330", "O 2.150 2.060 -0.688", "Si 2.594 0.456 -0.891", "O 1.055 -0.002 -0.369", "F -2.200 -1.046 1.944", "F -2.954 -0.981 -0.211", "O 0.395 -1.729 1.800", "O -0.836 -1.637 -1.739", "O -0.031 -3.795 -0.090", "H -0.655 1.582 1.950", "H 0.172 3.147 1.728", "H 1.107 1.708 2.246", "H -0.880 3.234 -1.302", "H -0.491 1.840 -2.360", "H -1.694 1.668 -1.044", "H 3.666 0.018 0.020", "H 2.861 0.086 -2.292", "H -2.586 -1.009 0.867", "H 0.713 -1.140 1.087", "H -0.550 -1.472 1.912", "H -1.643 -1.389 -1.231", "H -0.136 -1.076 -1.350", "H -0.343 -3.162 -0.774", "H 0.161 -3.198 0.667"], "saddle 1": ["C -2.566 0.258 -0.870", "Si -1.517 -0.081 0.612", "C -1.543 -1.772 1.354", "O -2.098 1.005 1.854", "Si -0.653 1.818 1.923", "O -0.042 0.794 0.738", "F -0.088 -1.251 -1.150", "F 1.683 -2.503 -0.410", "O 3.237 1.386 -1.408", "O 0.769 0.821 -2.671", "O 2.538 -0.165 0.738", "H -3.625 0.223 -0.562", "H -2.407 -0.470 -1.676", "H -2.362 1.269 -1.256", "H -1.453 -2.564 0.599", "H -2.495 -1.905 1.894", "H -0.724 -1.882 2.083", "H 0.060 1.695 3.211", "H -0.726 3.227 1.488", "H 0.830 -1.921 -0.764", "H 3.993 0.990 -1.866", "H 3.076 0.801 -0.624", "H 0.444 0.073 -2.122", "H 1.641 1.044 -2.280", "H 1.617 0.184 0.781", "H 2.411 -1.071 0.384"], "intermediate 1": ["C 1.199 -0.284 -2.406", "Si 0.395 0.716 -1.048", "C -0.889 2.013 -1.449", "O 1.844 1.998 -0.977", "Si 2.151 1.641 0.576", "O 0.919 0.509 0.605", "F 0.039 -2.709 2.826", "F -0.841 -0.544 -0.728", "O -0.041 -3.076 0.039", "O -2.810 -0.263 1.097", "O -0.541 -0.410 2.606", "H 1.999 -0.911 -1.976", "H 1.668 0.376 -3.152", "H 0.486 -0.950 -2.915", "H -1.805 1.578 -1.876", "H -0.486 2.759 -2.151", "H -1.168 2.549 -0.526", "H 3.473 1.025 0.853", "H 1.919 2.731 1.556", "H 0.040 -0.052 1.871", "H 0.011 -3.024 1.013", "H -0.313 -2.177 -0.235", "H -2.204 -0.383 0.332", "H -3.371 -1.054 1.103", "H -0.222 -1.688 2.748", "H -1.451 -0.372 2.216"], "held point 1": ["C 1.286 -1.402 -0.055", "Si -0.155 -0.346 -0.606", "C -1.832 -1.113 -0.906", "O 0.111 1.362 -0.945", "Si -0.266 1.876 0.589", "O -0.542 0.303 1.010", "F 2.454 -0.397 -3.404", "F 0.296 -0.598 -2.401", "O -2.871 -0.297 2.373", "O 2.279 2.311 -2.361", "O 0.582 -0.644 3.350", "H 1.018 -1.954 0.859", "H 2.142 -0.754 0.199", "H 1.616 -2.121 -0.818", "H -2.143 -1.688 -0.019", "H -1.858 -1.775 -1.784", "H -2.583 -0.317 -1.053", "H 0.867 2.511 1.297", "H -1.463 2.742 0.652", "H -0.015 -0.315 4.038", "H -2.702 0.032 3.267", "H -2.041 -0.104 1.879", "H 1.492 1.990 -1.862", "H 2.584 1.517 -2.831", "H 1.564 -0.493 -2.976", "H 0.181 -0.326 2.507"], "the products' complex": ["C 1.359 -1.994 0.516", "Si 0.223 -1.350 -0.785", "C -0.087 -2.475 -2.211", "O -1.196 -0.837 -0.162", "Si -2.136 -0.124 0.980", "O -1.381 1.115 1.731", "F 0.930 0.006 -1.405", "F -0.624 3.070 0.390", "O 1.864 2.223 0.366", "O 1.225 1.020 2.849", "O -0.982 2.228 -2.078", "H 0.927 -2.897 0.978", "H 1.519 -1.244 1.306", "H 2.335 -2.263 0.081", "H -0.731 -1.989 -2.962", "H -0.589 -3.393 -1.867", "H 0.861 -2.761 -2.694", "H -2.456 -1.123 2.023", "H -3.358 0.338 0.284", "H -1.105 1.938 1.187", "H 0.944 2.601 0.357", "H 1.816 1.487 -0.265", "H 1.606 1.417 2.034", "H 0.277 0.946 2.615", "H -0.874 2.578 -1.155", "H -0.364 1.482 -2.113"]}, "run_times": ["search by a learned potential (OrbMol-v2) plus a model of solvation, 3 runs (26 atoms): 714 to 724 s each on 32 vCPUs (AMD EPYC, Intel Xeon).", "convergence of saddles, with the descents to their ends, by B3LYP-D4 in C-PCM water, in PySCF, 16 runs (26 atoms): 305 to 3,967 s each on 8 vCPUs (AMD EPYC, Intel Xeon).", "relaxation of the lowest candidates by B3LYP-D4 in C-PCM water, in PySCF, 7 runs (26 atoms): 277 to 450 s each on 8 vCPUs (AMD EPYC).", "vibrations by B3LYP-D4 in C-PCM water, in PySCF, 11 runs (16 to 26 atoms): 185 to 1,376 s each on 16 vCPUs (AMD EPYC, Intel Xeon).", "def2-TZVPD single points in PySCF, in four functionals in SMD water, and in ωB97M-V also in C-PCM and a vacuum, 16 runs (2 to 26 atoms): 11 to 1,261 s each on 4 vCPUs (AMD EPYC, Intel Xeon).", "search by a learned potential (OrbMol-v2) plus a model of solvation, 5 runs (12 to 26 atoms): 17 to 670 s each on 16 vCPUs (AMD EPYC, Intel Xeon).", "relaxed scan of a bond by B3LYP-D4 in C-PCM water, in PySCF (26 atoms): 283 s on 8 vCPUs (Intel Xeon).", "relaxation of the lowest candidates by B3LYP-D4 in C-PCM water, in PySCF, 7 runs (2 to 16 atoms): 12 to 256 s each on 4 vCPUs (AMD EPYC, Intel Xeon).", "vibrations by B3LYP-D4 in C-PCM water, in PySCF, 5 runs (2 to 14 atoms): 7 to 333 s each on 4 vCPUs (AMD EPYC, Intel Xeon).", "search by a learned potential (OrbMol-v2) plus a model of solvation (2 atoms): 11 s on 4 vCPUs (AMD EPYC)."]}